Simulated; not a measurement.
{"formula": "Ag2CdGeTe2Se2", "space_group": "C2", "property": "doping limits", "method": {"name": "r²SCAN+rVV10 supercells of the charged native defects, at one k-point, corrected for their size, and set against HSE06's band edges", "program": "VASP 6.6.1, with our DFT code for the band edges and the permittivity, and pydefect 0.10.1 for the correction", "known_error": "Where two crystals' limits differed by 0.75 eV or more, the one with the lower value had reached the higher measured carrier density in 26 of 26 p-type pairs, mostly against three oxides, and 36 of 47 n-type ones, and in wide gaps the limits can be too hopeful by 0.7 eV or more."}, "notes": ["A limit is the Fermi level at which the first of these native defects costs nothing, and says nothing of whether a dopant dissolves or is shallow.", "The remaining notes are on the crystal's structure and ground state.", "The ground state's two gaps alone don't show whether spin–orbit coupling has inverted the bands.", "r²SCAN+rVV10 puts Cu's and Ag's filled d levels too high, so such a compound's gap is typically 0.6 to 1.1 eV too narrow, and can close.", "With spin–orbit coupling a gap in r²SCAN+rVV10 is usually too narrow, unless the bands are inverted, so it needn't be nearer the real one than the gap without."], "values": {"host_band_gap_eV": 0.8, "p_type_limit_above_valence_band_eV": 0.2, "n_type_limit_below_conduction_band_eV": 0.22, "growth_for_these_limits": "the best for each doping"}, "structure": {"cell": {"a": 13.625, "b": 6.096, "c": 6.067, "beta": 115.02}, "sites": [["Ag", "4c", 0.2481, 0, 0.2837], ["Cd", "2a", 0, 0.5347, 0], ["Ge", "2b", 0, 0.0522, 0.5], ["Te", "4c", 0.1307, 0.7986, 0.8459], ["Se", "4c", 0.114, 0.2608, 0.3693]], "relaxed_in": "r²SCAN+rVV10", "starting_structure": "a calculated one from the Open Quantum Materials Database"}, "ground_state": {"method": "r²SCAN+rVV10", "program": "our DFT code", "energy_above_hull_meV_per_atom": 34, "magnetic_order": "none"}, "notes_on_the_results": {"notes": ["The limits are from vacancies of Ag, Cd, Ge, Te and Se; interstitial Ag, Cd, Ge, Te and Se; the antisites Se on Ag, Se on Cd, Se on Ge, Te on Ag, Te on Cd, Te on Ge, Ag on Se, Ag on Te, Cd on Se, Cd on Te, Cd on Ag, Ge on Ag, Ge on Cd, Ag on Cd, Cd on Ge, Ge on Se and Ge on Te. Net charges are in brackets, with any spin. With its electrons paired, each is taken at its usual charges, or, if it has none, at growing charges of both signs, up to one that is too great for it, and beyond 4 only as far as its ions' full charges lead. Unpaired electrons are tried where one of those states has a level for them. A listed state needn't be the defect's stable one anywhere in the gap, and at a high charge may include carriers that the host traps beside it. The supercell has 48 atoms, and its images lie 11.5 Å apart. There, at one mean-value k-point, away from Γ, VASP relaxed 107 defect structures with PBEsol, and then, with r²SCAN+rVV10, each defect's best at each charge that it held. A relaxation stops, often at its first step in the second functional, once it is predicted to gain under 4 meV more in the first or 8 meV in the second, and that gain is counted. One that runs out of steps may have up to 50 meV left. The size correction (after Kumagai and Oba) uses a static permittivity of 11.1 to 12.1 by axis, from our DFT code's perturbation theory with r²SCAN. That functional gives this crystal a direct gap of only 0.35 eV, so the permittivity is a rough one, from a coarse k-mesh that avoids the points of high symmetry.", "Aligned by the mean electrostatic potential, HSE06's valence-band top lies 0.31 eV below r²SCAN+rVV10's, and its conduction-band bottom 0.18 eV above r²SCAN+rVV10's, whose gap is 0.31 eV with the supercell's settings. These values leave out spin–orbit coupling, which narrows the ground state's gap by 0.11 eV. The chemical potentials are bounded by the crystal's competing phases, calculated in our DFT code with r²SCAN+rVV10 at 0 K. Any lower form of its own formula is ignored. These energies put the crystal 34 meV per atom above its competing phases of other formulas, so it is taken as level with them, which narrows the chemical potentials' range or fixes them.", "p-type limit: 0.20 eV, counted from the valence-band top into the gap. With the Fermi level there, Cd on Ag (+) costs nothing. By HSE06's edges that is too near the edge to tell whether p-type doping is hindered. This is with chemical potentials, counted from the elements at 0 K, of −0.12 eV for Ag, −1.10 eV for Cd, −0.14 eV for Ge, 0.00 eV for Te and −0.38 eV for Se, in equilibrium with elemental Te, solid GeTe from Alexandria, solid Ag₈GeTe₆ (structure by analogy), solid Cd₂GeSe₄ (structure by analogy) and solid GeSe₂ from the Materials Project. The limit depends on how stable solid GeTe, solid Ag₈GeTe₆ and solid Cd₂GeSe₄ really are, for which only a predicted structure was used.", "In that growth, with the Fermi level at the valence-band top, the formation energies, in the order in which the donors would pin it, are −0.20 eV for Cd on Ag (+), 0.38 eV for Ge on Cd (2+), 0.36 eV for interstitial Ag (+), 0.41 eV for Ge on Ag (+), 0.85 eV for Ge on Ag (2+, spin 1/2), 1.30 eV for Ge on Ag (3+), 0.49 eV for Ge on Cd (+, spin 1/2), 1.05 eV for interstitial Ge (2+), 1.08 eV for interstitial Cd (2+), 1.23 eV for Te on Ag (2+, spin 1/2), 1.86 eV for Te on Ag (3+), 2.41 eV for Ag on Se (3+), 1.94 eV for the Se vacancy (2+), 1.03 eV for Te on Ag (+), 2.12 eV for Te on Ge (2+), 2.28 eV for the Te vacancy (2+), 2.47 eV for Cd on Se (2+), 1.27 eV for Se on Ag (+), 1.30 eV for Te on Ge (+, spin 1/2), 2.80 eV for Cd on Te (2+), 1.41 eV for Ag on Se (+), 1.63 eV for the Se vacancy (+, spin 1/2), 1.72 eV for Ag on Te (+), 1.92 eV for interstitial Cd (+, spin 1/2), 2.08 eV for Se on Ge (+, spin 1/2), 2.35 eV for Cd on Se (+, spin 1/2) and 2.50 eV for Cd on Te (+, spin 1/2). Where a defect costs more at a greater charge, by these energies it never takes that charge with the Fermi level in the gap. Cd on Ag (+) has 2 Se at 2.65 Å and 2 Te at 2.81 Å, where Ag had 2 Se at 2.60 to 2.63 Å and 2 Te at 2.74 to 2.79 Å.", "n-type limit: 0.22 eV, counted from the conduction-band bottom into the gap. With the Fermi level there, the Ag vacancy (−) costs nothing. By HSE06's edges that is too near the edge to tell whether n-type doping is hindered. This is in the same growth. The limit depends on how stable solid GeTe and solid Ag₈GeTe₆ really are, for which only a predicted structure was used.", "In that growth, with the Fermi level at the conduction-band bottom, the formation energies, in the order in which the acceptors would pin it, are −0.22 eV for the Ag vacancy (−), −0.17 eV for Ag on Cd (−), 0.34 eV for the Cd vacancy (2−), 0.89 eV for Cd on Ge (2−), 0.80 eV for the Cd vacancy (−, spin 1/2), 2.46 eV for Ag on Te (3−), 3.35 eV for the Ge vacancy (4−), 2.63 eV for the Ge vacancy (3−, spin 1/2), 1.85 eV for Ge on Te (2−), 0.98 eV for Cd on Ge (−, spin 1/2), 2.13 eV for interstitial Te (2−), 2.26 eV for Ge on Se (2−), 2.28 eV for the Ge vacancy (2−), 2.45 eV for Ag on Te (2−, spin 1/2), 2.52 eV for Cd on Te (2−), 2.70 eV for interstitial Se (2−), 2.71 eV for the Te vacancy (2−), 1.67 eV for Ag on Se (−), 1.75 eV for Ge on Se (−, spin 1/2), 1.77 eV for Ge on Te (−, spin 1/2), 1.96 eV for interstitial Te (−, spin 1/2), 2.29 eV for Ag on Te (−), 2.38 eV for interstitial Se (−, spin 1/2), 2.40 eV for the Te vacancy (−, spin 1/2), 2.51 eV for the Ge vacancy (−, spin 1/2) and 2.88 eV for Cd on Te (−, spin 1/2). Where a defect costs more at a greater charge, by these energies it never takes that charge with the Fermi level in the gap. For Ag on Se (3−), Cd on Se (2−), Cd on Se (4−) and Cd on Te (4−) there is only a rough estimate from PBEsol, by which each would pin the Fermi level later. Around the Ag vacancy (−), its 2 nearest Se (at first 2.60 to 2.63 Å away) move about 0.25 Å inwards, and its 2 nearest Te (at first 2.74 to 2.79 Å away) move about 0.3 Å inwards.", "The Te vacancy (+), interstitial Ge (4+), interstitial Ge (3+), Se on Ag (3+), Se on Ag (2+), Se on Cd (4+), Se on Cd (2+), Se on Cd (3+), Se on Cd (+), Se on Ge (2+), Te on Cd (4+), Te on Cd (2+), Te on Cd (3+), Te on Cd (+), Ag on Se (2+), Ag on Te (3+), Ag on Te (2+), Cd on Se (4+), Cd on Se (3+), Cd on Te (4+) and Cd on Te (3+) are left out, since each doesn't hold that charge here, and takes electrons from the valence band or from distant atoms. The Se vacancy (2−) and the Se vacancy (−) are left out, since each doesn't hold that charge here, and gives electrons to the conduction band or to distant atoms. Whether a defect holds a charge was tested only in PBEsol or r²SCAN, so a state that is left out might be held with the Fermi level between r²SCAN's band edge and HSE06's. The p-type limit lies beyond r²SCAN's own band edge, so such a state could pin the Fermi level sooner. A hole or an electron in a wide orbital that is made of a band's own states is taken to move with that band's edge from r²SCAN to HSE06. The formation energies above include that change, which is 0.61 eV for the Se vacancy (2+), 0.31 eV for the Se vacancy (+, spin 1/2), 0.61 eV for the Te vacancy (2+), 0.18 eV for interstitial Cd (+, spin 1/2), 0.61 eV for Te on Ag (3+), 0.31 eV for Te on Ag (2+, spin 1/2), 0.61 eV for Te on Ge (2+), 0.61 eV for Ag on Se (3+), 0.61 eV for Cd on Se (2+), 0.31 eV for Cd on Se (+, spin 1/2), 0.61 eV for Cd on Te (2+), 0.31 eV for Cd on Te (+, spin 1/2), 0.61 eV for Ge on Ag (3+), 0.31 eV for Ge on Ag (2+, spin 1/2), 0.18 eV for the Te vacancy (−, spin 1/2), 0.31 eV for the Cd vacancy (−, spin 1/2), 0.31 eV for the Ge vacancy (−, spin 1/2), 0.31 eV for Ag on Te (2−, spin 1/2) and 0.31 eV for Cd on Te (−, spin 1/2)."]}, "run_times": {"this_property": ["Our DFT code, r²SCAN single point, 2 runs (8 atoms): 8 s (48 k-points) and 28 s (180 k-points) on 4 vCPUs (Intel Xeon 6975P-C).", "Our DFT code, r²SCAN single point with band energies, 2 runs (8 atoms, 96 k-points): 15 s (bands at 5 k-points) and 68 s (bands at 185 k-points) on 4 vCPUs (Intel Xeon 6975P-C).", "Our DFT code, HSE06 single point with band energies (8 atoms, 75 k-points, bands at 2 k-points): 2.5 min on 16 vCPUs (AMD EPYC).", "Our DFT code, HSE06 single point (8 atoms, 75 k-points): 2.0 min on 16 vCPUs (AMD EPYC).", "Our DFT code, r²SCAN single point with band energies (8 atoms, 75 k-points, bands at 4 k-points): 16 s on 4 vCPUs (AMD EPYC).", "Our DFT code, r²SCAN DFPT permittivity and Born charges with their ground state (8 atoms, 32 k-points): 2.2 min on 16 vCPUs (AMD EPYC).", "Our DFT code, r²SCAN DFPT Γ-point phonons with their ground state (8 atoms, 32 k-points): 26 s on 16 vCPUs (AMD EPYC).", "pydefect, finite-size charge corrections, 163 runs: 1 to 3 s each on 4 vCPUs (AMD EPYC), summing to 7.0 min.", "Its runs, timed or not, include those on the perfect crystal, and any on an element, but not those behind its hull of competing phases."]}}